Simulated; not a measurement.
{"series": "on hydroxylated monoclinic ZrO₂(-111), with 4.5 bridging OH per nm²: ZrCp(NMe₂)₃ binds at O–H and loses L as HL", "what_changes": "which ligand L reacts", "about": "These values are gathered from the members' own records, and the series may have further members that aren't given here. A pair of members is compared in the methods that have both. The methods disagree on it if two put it in opposite orders, each by more than any stated margin, and it's otherwise too close to tell if one is within that margin. Signs are counted likewise. A percentage is null where the mean size is within the margin. Agreement between methods doesn't show that they're right.", "quantities": [{"quantity": "the adsorption energy, in eV", "methods_and_checks": ["Plane-wave PAW DFT on slabs in the DFT code, with no zero-point terms. A learned potential proposed the structures, r²SCAN+rVV10 converged them, and any other method is a single point on those. This sort of step missed our check against measurements. Against 4 measured apparent activation energies, of silanes with silica's OH and of water with Al–CH₃, with zero-point terms added, r²SCAN+rVV10 was off by 0.27 eV on average (31% of their mean size), and too low in 2. On the same structures the error was 0.26 eV (30%) in HSE06-D3(BJ), 0.28 eV (33%) in rev-vdW-DF2, 0.48 eV (56%) in RPBE. Of 5 differences over 0.3 eV between those cases, r²SCAN+rVV10 had the right sign in 3, and was off by 0.45 eV (55%) on average. One reference was measured in supercritical CO₂, and one is our slope through two measured rates. No barrier of a metal precursor, or on a nitride, was checked. As a rough test of energies, one molecule's ligand exchanges in r²SCAN+rVV10 released this share of a whole cycle's measured heat, which includes the film's condensation: 72% for Al₂O₃. RPBE has no dispersion term, so can put a state that dispersion binds, as it does a large adsorbed molecule, far too high. The methods' agreement is therefore also counted without it."], "members": [{"member": "Cp", "note": "Its own record lists a doubt. Its path starts with one bond already parted, for which no saddle was located. Its barrier is out of a deeper well, in which a ligand has passed to the surface.", "r²SCAN+rVV10": -1.42, "HSE06-D3(BJ)": -1.61, "rev-vdW-DF2": -1.03, "RPBE": 1.26, "ωB97M-V": -1.57}, {"member": "NMe₂", "note": "Its own record lists a doubt. Its largest rise ends at a product far above its lowest. Its barrier is out of a deeper well, in which a bond has already changed.", "r²SCAN+rVV10": -1.42, "HSE06-D3(BJ)": -1.61, "rev-vdW-DF2": -1.03, "RPBE": 1.26, "ωB97M-V": -1.57}], "agreement": {"margin": 0.03, "all methods but RPBE": {"on_each_member's_sign": {"agree": 2, "disagree": 0}, "on_each_pair's_order": {"agree": 0, "disagree": 0, "too_close_to_tell": 1}}, "all methods": {"on_each_member's_sign": {"agree": 0, "disagree": 2}, "on_each_pair's_order": {"agree": 0, "disagree": 0, "too_close_to_tell": 1}}, "HSE06-D3(BJ) against r²SCAN+rVV10": {"on_each_member's_sign": {"agree": 2, "disagree": 0}, "on_each_pair's_order": {"agree": 0, "disagree": 0, "too_close_to_tell": 1}, "mean_difference": -0.19, "mean_absolute_difference_as_percent_of_the_mean_size": 13.4, "mean_absolute_difference_in_changes_between_members_as_percent_of_their_mean_size": null}, "rev-vdW-DF2 against r²SCAN+rVV10": {"on_each_member's_sign": {"agree": 2, "disagree": 0}, "on_each_pair's_order": {"agree": 0, "disagree": 0, "too_close_to_tell": 1}, "mean_difference": 0.39, "mean_absolute_difference_as_percent_of_the_mean_size": 27.5, "mean_absolute_difference_in_changes_between_members_as_percent_of_their_mean_size": null}, "ωB97M-V against r²SCAN+rVV10": {"on_each_member's_sign": {"agree": 2, "disagree": 0}, "on_each_pair's_order": {"agree": 0, "disagree": 0, "too_close_to_tell": 1}, "mean_difference": -0.15, "mean_absolute_difference_as_percent_of_the_mean_size": 10.6, "mean_absolute_difference_in_changes_between_members_as_percent_of_their_mean_size": null}, "RPBE against r²SCAN+rVV10": {"on_each_member's_sign": {"agree": 0, "disagree": 2}, "on_each_pair's_order": {"agree": 0, "disagree": 0, "too_close_to_tell": 1}, "mean_difference": 2.68, "mean_absolute_difference_as_percent_of_the_mean_size": 188.7, "mean_absolute_difference_in_changes_between_members_as_percent_of_their_mean_size": null}}}, {"quantity": "the reaction energy, in eV", "methods_and_checks": ["Plane-wave PAW DFT on slabs in the DFT code, with no zero-point terms. A learned potential proposed the structures, r²SCAN+rVV10 converged them, and any other method is a single point on those. This sort of step missed our check against measurements. Against 4 measured apparent activation energies, of silanes with silica's OH and of water with Al–CH₃, with zero-point terms added, r²SCAN+rVV10 was off by 0.27 eV on average (31% of their mean size), and too low in 2. On the same structures the error was 0.26 eV (30%) in HSE06-D3(BJ), 0.28 eV (33%) in rev-vdW-DF2, 0.48 eV (56%) in RPBE. Of 5 differences over 0.3 eV between those cases, r²SCAN+rVV10 had the right sign in 3, and was off by 0.45 eV (55%) on average. One reference was measured in supercritical CO₂, and one is our slope through two measured rates. No barrier of a metal precursor, or on a nitride, was checked. As a rough test of energies, one molecule's ligand exchanges in r²SCAN+rVV10 released this share of a whole cycle's measured heat, which includes the film's condensation: 72% for Al₂O₃. RPBE has no dispersion term, so can put a state that dispersion binds, as it does a large adsorbed molecule, far too high. The methods' agreement is therefore also counted without it."], "members": [{"member": "Cp", "note": "Its own record lists a doubt. Its barrier is out of a deeper well, in which a ligand has passed to the surface.", "r²SCAN+rVV10": -2.26, "HSE06-D3(BJ)": -2.66, "rev-vdW-DF2": -1.95, "RPBE": -0.39, "ωB97M-V": -2.43}, {"member": "NMe₂", "note": "Its own record lists a doubt. Its largest rise ends at a product far above its lowest. Its barrier is out of a deeper well, in which a bond has already changed.", "r²SCAN+rVV10": -2.87, "HSE06-D3(BJ)": -3.24, "rev-vdW-DF2": -2.42, "RPBE": -0.51, "ωB97M-V": -3.09}], "agreement": {"margin": 0.03, "all methods but RPBE": {"on_each_member's_sign": {"agree": 2, "disagree": 0}, "on_each_pair's_order": {"agree": 1, "disagree": 0}}, "all methods": {"on_each_member's_sign": {"agree": 2, "disagree": 0}, "on_each_pair's_order": {"agree": 1, "disagree": 0}}, "HSE06-D3(BJ) against r²SCAN+rVV10": {"on_each_member's_sign": {"agree": 2, "disagree": 0}, "on_each_pair's_order": {"agree": 1, "disagree": 0}, "mean_difference": -0.385, "mean_absolute_difference_as_percent_of_the_mean_size": 15.0, "mean_absolute_difference_in_changes_between_members_as_percent_of_their_mean_size": 4.9}, "rev-vdW-DF2 against r²SCAN+rVV10": {"on_each_member's_sign": {"agree": 2, "disagree": 0}, "on_each_pair's_order": {"agree": 1, "disagree": 0}, "mean_difference": 0.38, "mean_absolute_difference_as_percent_of_the_mean_size": 14.8, "mean_absolute_difference_in_changes_between_members_as_percent_of_their_mean_size": 23.0}, "ωB97M-V against r²SCAN+rVV10": {"on_each_member's_sign": {"agree": 2, "disagree": 0}, "on_each_pair's_order": {"agree": 1, "disagree": 0}, "mean_difference": -0.195, "mean_absolute_difference_as_percent_of_the_mean_size": 7.6, "mean_absolute_difference_in_changes_between_members_as_percent_of_their_mean_size": 8.2}, "RPBE against r²SCAN+rVV10": {"on_each_member's_sign": {"agree": 2, "disagree": 0}, "on_each_pair's_order": {"agree": 1, "disagree": 0}, "mean_difference": 2.12, "mean_absolute_difference_as_percent_of_the_mean_size": 82.5, "mean_absolute_difference_in_changes_between_members_as_percent_of_their_mean_size": 80.3}}}]}